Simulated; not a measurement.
{"formula": "BaYCo4O7", "space_group": "Cmc2_1", "property": "a calculation that gave no result", "of": {"calculation": "the dielectric response"}, "method": {"name": "the dielectric response, for the crystal as relaxed in r²SCAN+U (U = 2.3 eV on Co)", "program": "dft"}, "notes": ["Perturbation theory here doesn't take r²SCAN+U with spin. So this calculation moves atoms for the vibrations and the Born charges, and takes the electronic permittivity from HSE06, or failing that from PBEsol. It also repeats the whole in PBEsol, for comparison.", "The remaining notes are on the crystal's structure and ground state.", "In our tests on oxides, the gap in r²SCAN with a U missed measured ones by 0.5 eV on average, and was about as often too wide as too narrow.", "r²SCAN+U can choose the wrong magnetic order, or give one to a crystal that really has none.", "With a U, an order of the d orbitals can distort a crystal far more than it really does."], "structure": {"cell": {"a": 6.335, "b": 10.946, "c": 10.29}, "sites": [["Ba", "4a", 0, 0.1832, 0], ["Y", "4a", 0, 0.1534, 0.3687], ["Co", "4a", 0, 0.3411, 0.6764], ["Co", "4a", 0, 0.4985, 0.4387], ["Co", "8b", 0.2457, 0.098, 0.6917], ["O", "4a", 0, 0.0327, 0.7811], ["O", "4a", 0, 0.3354, 0.4851], ["O", "4a", 0, 0.4923, 0.2555], ["O", "8b", 0.2299, 0.4118, 0.0014], ["O", "8b", 0.2351, 0.2286, 0.2298]], "relaxed_in": "r²SCAN+U (U = 2.3 eV on Co)", "starting_structure": "a measured one from the Crystallography Open Database"}, "ground_state": {"method": "r²SCAN+U", "program": "dft", "energy_above_hull_meV_per_atom": 9, "magnetic_order": "antiferromagnetic"}, "notes_on_the_results": {"notes": ["It was stopped before it finished.", "The remaining notes are on the crystal's structure and ground state.", "The crystal's relaxation began in space group P6_3mc with 26 atoms in the primitive cell, and didn't keep that symmetry."]}, "run_times": {"this_calculation": ["r²SCAN+U finite-difference Γ-point phonons with their ground state, unfinished (52 atoms, 45 k-points, spin-polarised): 5.0 h on 16 vCPUs (AMD EPYC)."]}}